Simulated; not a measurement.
{"formula": "BaCaTiF7", "space_group": "P2_1/c", "property": "orbital make-up of the electronic states", "method": {"name": "r²SCAN+U (U = 1.4 eV on Ti), with Löwdin's projections of the states", "program": "our DFT code", "known_error": "In our tests on eleven compounds of Cr to Ni, VASP's U, which acts on other orbitals than our DFT code's, gave the d states 1 to 9 points more of the valence edge, in one made the lowest empty state another band's, and moved the d states' centre up by up to 0.4 eV and the anion's p down by up to 0.6 in the five where those were compared, while another choice of orbitals often changes a share by 10 to 60% of itself."}, "notes": ["Our DFT code projects the states on free atoms' orbitals, made orthogonal by Löwdin's method, and our own script averages over energy, so counts and shares are approximate.", "A shell's centre is the mean energy of the middle 80% of its filled states, over all its element's atoms, and its marks are the means around their 10% and 90% points. Its count includes its share of the bonds, so a formally empty shell has one too.", "What a shell has below the lowest energy that is counted, as in the 2s bands of N, O and F, is left out, so its count can be short.", "Energies are from the valence-band top, and states are counted down to −12 eV, or −17 for Ba 5p. A shell may have gaps between its marks, so its centre is a mean and needn't be a level. Weight in a distant band can pull a mark far out, and the centre too.", "The U lowers the filled states of the shell that it acts on and raises the empty ones, so these figures depend on its size.", "The shares of the highest filled and the lowest empty state are means over any states that are degenerate with them. Those within 0.3 eV can differ, since a flatter band nearby can outweigh that state.", "The rest of the states lies in shells that aren't named, such as most elements' outer s, or in no orbital, as between the atoms. Most metals' empty p shells aren't projected on, so their neighbours' counts and shares take in part of that weight.", "The empty d shells of Ba and Ca are projected on for the shares, and not for the counts.", "The d shells of Ba and Ca are wide enough to take in part of the neighbours' states, so their weight in the filled states can be too high.", "These states are calculated without spin–orbit coupling, which would split Ba 5p.", "The remaining notes are on the crystal's structure and ground state.", "In our tests on five chlorides and bromides, the gap in r²SCAN with a U was up to 1.5 eV too narrow. We have tested no fluoride, whose gap may be several eV too narrow.", "r²SCAN+U can choose the wrong magnetic order, or give one to a crystal that really has none.", "A U can give moments to a compound with one d electron that really has none, as it does the metal SrVO₃, and VO₂, whose ions really pair."], "caution": "The crystal's structure or ground state is in some doubt; see the notes after the results.", "structure": {"cell": {"a": 5.663, "b": 10.904, "c": 9.412, "beta": 91.87}, "sites": [["Ba", "4e", 0.223, 0.1561, 0.473], ["Ca", "4e", 0.2129, 0.5696, 0.3648], ["Ti", "4e", 0.3043, 0.6561, 0.7085], ["F", "4e", 0.0157, 0.7454, 0.7743], ["F", "4e", 0.0991, 0.5162, 0.1456], ["F", "4e", 0.1499, -0.0126, 0.1084], ["F", "4e", 0.2231, 0.7368, 0.5284], ["F", "4e", 0.4049, 0.1093, 0.8979], ["F", "4e", 0.4082, 0.5572, 0.8641], ["F", "4e", 0.4918, 0.698, 0.2765]], "relaxed_in": "r²SCAN+U (U = 1.4 eV on Ti)", "starting_structure": "a calculated one from the Materials Project"}, "values": {"filled_shells": {"Ba 5p": {"electrons_per_atom": 6.0, "centre_eV": -12.38, "lower_mark_eV": -12.5, "upper_mark_eV": -11.5}, "Ti 3d": {"electrons_per_atom": 1.9, "centre_eV": -3.62, "lower_mark_eV": -6.8, "upper_mark_eV": 0.0}, "F 2p": {"electrons_per_atom": 5.7, "centre_eV": -5.44, "lower_mark_eV": -6.6, "upper_mark_eV": -4.3}}, "shares_within_0.3_eV_of_the_valence_band_top_percent": {"Ti 3d": 85, "F 2p": 13, "the rest": 1}, "shares_within_0.3_eV_of_the_conduction_band_bottom_percent": {"Ti 3d": 89, "F 2p": 9, "the rest": 2}, "shares_of_the_highest_filled_state_percent": {"Ti 3d": 84, "F 2p": 14, "the rest": 1}, "shares_of_the_lowest_empty_state_percent": {"Ti 3d": 89, "F 2p": 8, "Ba 5d": 1, "Ca 3d": 1, "the rest": 2}, "other_spins_edge_below_the_valence_band_top_eV": 3.83, "other_spins_edge_above_the_conduction_band_bottom_eV": 0.64, "top_and_bottom_have_opposite_spins": false}, "ground_state": {"method": "r²SCAN+U", "program": "our DFT code", "energy_above_hull_meV_per_atom": 25, "magnetic_order": "ferromagnetic", "kind_of_order_is_decided_in_this_method": false}, "notes_on_the_results": {"notes": ["The highest energy at which Ba 5p holds most of the states is −12.24 eV, and the next band begins 5.10 eV above that.", "The remaining notes are on the crystal's structure and ground state.", "The crystal's relaxation moved far from the starting structure.", "The magnetic order is undecided, since the lowest states are too close to rank with confidence.", "The electrons with a U may settle in several states, and this is the lowest that a search found in this cell."]}, "run_times": {"this_property": ["Our DFT code, r²SCAN+U single point with density of states, 2 runs (40 atoms, 45 k-points, 300-point k-mesh for the density of states, spin-polarised): 5.8 to 6.8 min each on 16 vCPUs (AMD EPYC).", "Of these, the runs added for the analysis of the shells (methods run: r²SCAN+U) used 93 vCPU-minutes.", "Of these, the runs added for the analysis of the band edges (methods run: r²SCAN+U) used 1.8 vCPU-hours.", "A calculation may also rest on runs that weren't added for it."]}}